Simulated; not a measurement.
{"material": "Zr₂Ni on O-terminated diamond(001)", "family": "contacts to diamond", "design": {"semiconductor": "diamond", "face": "(001)", "contact": "Zr2Ni", "termination": "O"}, "name": "Zr₂Ni on O-terminated diamond(001)", "semiconductor": "diamond", "semiconductor_face": "(001)", "contact": "Zr2Ni", "contact_structure": "relaxed from COD 1539772", "contact_space_group": "I4/mcm", "spin": "none, so any magnetic order is left out", "terminating_element": "O", "segregated_element": null, "method": "Periodic cells of alternating semiconductor and contact, each with two interfaces and its own orientation of the contact, which takes the strain. The learned potential PET-MAD chose each cell's endings and arrangement. Our DFT code then relaxed all but the semiconductor's middle in r²SCAN (PAW, 480 eV). A barrier joins r²SCAN's Fermi level to the bulk's HSE06 band edges through the electrostatic potential in that middle, with spin–orbit coupling in the valence edge. It and the interface energy are means of the cell's two interfaces. The interface energy is against the bulk semiconductor and the strained contact, whose strain energy is the learned potential's, at the chemical potentials given, which are in the middle of any range that is left free, and against the pure element for any added atoms. That with no reservoir has each cell at the potentials that favour it least, of those that the two crystals allow. A relaxation has settled once its forces are under 0.12 eV/Å and the next step promises under 0.03 eV, or once they are under 0.35 eV/Å and two steps have gained under 0.03 eV.", "check_against_measurements": {"summary": "This method failed its comparison with measurements on such contacts. Against published hole barriers of 38 contacts on bare or terminated diamond, it was 0.62 eV off (root mean square), and 0.31 eV too high on average. The difference between two contacts or terminations was 0.66 eV off, which ties with the 0.67 eV of predicting none. Compounds and interface energies are unchecked. That comparison came before terminated faces were made to keep their order, and a rerun of most of those cases was no better. The calculated gap is 5.30 eV, against a measured 5.47 (as quoted by Baumann and Nemanich, Journal of Applied Physics 83, 2072, 1998). So these values are this method's, and aren't known to be a real contact's.", "properties": {}}, "notes": ["with one cell, the barrier is that of the arrangement found, and another search could give a different one", "the interface energy includes the added atoms' binding, against their own gas or crystal, so it can be negative", "every interface is clean and at 0 K; the search lets the outer 3 to 4 Å of each crystal mix, which for a reactive metal can take up most or all of the contact, as that may be only 11 Å thick", "the search is short and can miss the lowest arrangement, and the barriers have no image lowering or band bending", "the k-mesh is shifted to leave out the zone's centre, so states at a band's very edge aren't sampled; a negative barrier means that the Fermi level lies in the band, and its size is rough", "VASP supplied the band edges' small steps from the k-mesh to the true extrema, and the spin–orbit shift", "each face has one terminating atom for each of its outer atoms, and the search favoured arrangements that keep that layer on it under the contact"], "caution": "Some of these results are doubtful; see the notes after them.", "electron_barrier_eV": 3.01, "hole_barrier_eV": 2.28, "hse06_band_gap_eV": 5.3, "interface_energy_J_per_m2": -5.61, "interface_energy_with_no_reservoir_J_per_m2": -5.61, "values_are": "means over the cells", "cells_without_a_result": 0, "barrier_standard_error_eV": 0.52, "barrier_standard_error_is": "from the 0.52 eV by which such a contact's cells usually scatter", "chemical_potentials_against_the_elements_eV": {"C": 0.0, "Zr": -0.23, "Ni": -0.47}, "cells": [{"contact_face": "(101)", "contact_strains_percent": [-1.5, -4.5], "area_angstrom2": 50.7, "formula": "C152Ni14O16Zr28", "electron_barrier_eV": 3.01, "hole_barrier_eV": 2.28, "interface_energy_J_per_m2": -5.61, "k_mesh": [6, 4, 1], "largest_force_eV_per_angstrom": 0.288, "relaxation_settled": false, "thickest_mixed_layer_angstrom": 0.0, "contact_atoms": 42, "contact_atoms_over_3.6_angstrom_from_the_semiconductors": 33, "structure_from_the_learned_potential": {"lattice_angstrom": [[-5.035, 0.0, 0.0], [-2.518, -10.071, 0.0], [1.387, -0.218, 34.851]], "species": ["Zr", "Ni", "Zr", "Zr", "Zr", "Ni", "Ni", "Ni", "Zr", "Zr", "Zr", "Zr", "O", "O", "O", "O", "O", "O", "O", "O", "C", "C", "C", "C", "C", "C", "C", "C", "C", "C", "C", "C", "C", "C", "C", "C", "C", "C", "C", "C", "C", "C", "C", "C", "C", "C", "C", "C", "C", "C", "C", "C", "C", "C", "C", "C", "C", "C", "C", "C", "C", "C", "C", "C", "C", "C", "C", "C", "C", "C", "C", "C", "C", "C", "C", "C", "C", "C", "C", "C", "C", "C", "C", "C", "C", "C", "C", "C", "C", "C", "C", "C", "C", "C", "C", "C", "C", "C", "C", "C", "C", "C", "C", "C", "C", "C", "C", "C", "C", "C", "C", "C", "C", "C", "C", "C", "C", "C", "C", "C", "C", "C", "C", "C", "C", "C", "C", "C", "C", "C", "C", "C", "C", "C", "C", "C", "C", "C", "C", "C", "C", "C", "C", "C", "C", "C", "C", "C", "C", "C", "C", "C", "C", "C", "C", "C", "C", "C", "C", "C", "C", "C", "C", "C", "C", "C", "C", "C", "C", "C", "C", "C", "O", "O", "O", "O", "O", "O", "O", "O", "Zr", "Zr", "Zr", "Zr", "Ni", "Ni", "Ni", "Ni", "Zr", "Zr", "Zr", "Zr", "Zr", "Zr", "Ni", "Ni", "Zr", "Zr", "Zr", "Zr", "Ni", "Ni", "Zr", "Zr", "Zr", "Zr", "Ni", "Ni", "Zr", "Zr"], "cartesian_positions_angstrom": [[-2.619, -1.707, -12.547], [-6.245, -6.073, -12.472], [-3.761, -6.638, -12.218], [-5.136, -3.672, -12.102], [-6.248, -8.728, -12.006], [-5.139, -0.874, -12.082], [-2.622, -4.3, -11.518], [-1.328, -2.267, -10.351], [-6.316, -6.336, -9.728], [-3.855, -1.037, -9.65], [-3.795, -8.754, -9.486], [-3.737, -4.009, -9.296], [-2.502, -2.51, -8.455], [-4.989, -2.515, -8.421], [-2.474, -7.557, -8.386], [-5.073, -10.053, -8.376], [-5.054, -7.535, -8.381], [-5.132, -5.098, -8.359], [-2.546, -10.063, -8.346], [-2.438, -5.125, -8.323], [-5.457, -2.496, -7.1], [-2.087, -2.501, -7.104], [-5.458, -10.068, -7.048], [-2.078, -7.561, -7.053], [-5.474, -7.556, -7.058], [-5.48, -5.044, -7.025], [-7.135, -10.076, -7.038], [-2.057, -5.053, -7.006], [-2.438, -3.778, -6.253], [-5.113, -3.764, -6.26], [-2.512, -1.261, -6.254], [-5.11, -8.806, -6.239], [-5.034, -1.259, -6.244], [-2.438, -8.816, -6.242], [-5.113, -6.303, -6.235], [-2.432, -6.305, -6.221], [-3.777, -3.775, -5.427], [-3.775, -6.297, -5.414], [-3.767, -8.799, -5.409], [-3.773, -1.337, -5.343], [-1.256, -1.192, -5.339], [-1.253, -3.761, -5.279], [-6.292, -8.821, -5.264], [-6.292, -6.305, -5.253], [-3.773, -5.034, -4.499], [-3.778, -7.547, -4.486], [-3.775, -2.542, -4.459], [-3.775, -10.045, -4.466], [-3.78, -0.026, -4.432], [-1.259, -2.498, -4.44], [-1.262, -5.035, -4.414], [-6.292, -7.558, -4.404], [-5.036, -10.071, -3.561], [-5.036, -7.553, -3.561], [-5.036, -5.036, -3.561], [-2.518, -10.071, -3.561], [-2.518, -7.553, -3.561], [-2.518, -5.036, -3.561], [-2.518, -2.518, -3.561], [-5.036, -2.518, -3.561], [-5.036, -8.812, -2.67], [-5.036, -6.294, -2.67], [-5.036, -3.777, -2.67], [-2.518, -8.812, -2.67], [-2.518, -6.294, -2.67], [-2.518, -3.777, -2.67], [-2.518, -1.259, -2.67], [-5.036, -1.259, -2.67], [-1.259, -1.259, -1.78], [-3.777, -8.812, -1.78], [-3.777, -6.294, -1.78], [-3.777, -1.259, -1.78], [-6.294, -8.812, -1.78], [-6.294, -6.294, -1.78], [-1.259, -3.777, -1.78], [-3.777, -3.777, -1.78], [-3.777, -10.071, -0.89], [-3.777, -7.553, -0.89], [-3.777, -5.036, -0.89], [-3.777, 0.0, -0.89], [-6.294, -7.553, -0.89], [-6.294, -5.036, -0.89], [-1.259, -2.518, -0.89], [-3.777, -2.518, -0.89], [-5.036, -2.518, 0.0], [-2.518, -10.071, 0.0], [-2.518, -7.553, 0.0], [-2.518, -2.518, 0.0], [-5.036, -10.071, 0.0], [-5.036, -7.553, 0.0], [-5.036, -5.036, 0.0], [-2.518, -5.036, 0.0], [-5.036, -1.259, 0.89], [-2.518, -8.812, 0.89], [-2.518, -6.294, 0.89], [-2.518, -1.259, 0.89], [-5.036, -8.812, 0.89], [-5.036, -6.294, 0.89], [-5.036, -3.777, 0.89], [-2.518, -3.777, 0.89], [-3.777, -3.777, 1.78], [-3.777, -1.259, 1.78], [-6.294, -8.812, 1.78], [-1.259, -3.777, 1.78], [-1.259, -1.259, 1.78], [-3.777, -8.812, 1.78], [-3.777, -6.294, 1.78], [-6.294, -6.294, 1.78], [-3.777, -2.518, 2.67], [-6.294, -10.071, 2.67], [-6.294, -7.553, 2.67], [-1.259, -2.518, 2.67], [-3.777, -10.071, 2.67], [-3.777, -7.553, 2.67], [-3.777, -5.036, 2.67], [-1.259, -5.036, 2.67], [-2.518, -5.036, 3.561], [-2.518, -2.518, 3.561], [-5.036, -10.071, 3.561], [-5.036, -5.036, 3.561], [-5.036, -2.518, 3.561], [-2.518, -10.071, 3.561], [-2.518, -7.553, 3.561], [-5.036, -7.553, 3.561], [-5.034, -8.796, 4.442], [-2.514, -8.802, 4.44], [-5.031, -1.272, 4.444], [-2.511, -1.279, 4.448], [-5.036, -3.768, 4.452], [-2.515, -6.301, 4.45], [-5.035, -6.303, 4.452], [-2.516, -3.767, 4.454], [-6.292, -8.791, 5.328], [-3.772, -1.265, 5.332], [-1.252, -1.269, 5.335], [-3.774, -8.79, 5.325], [-3.776, -3.766, 5.348], [-3.776, -6.299, 5.344], [-6.293, -6.303, 5.346], [-1.257, -3.763, 5.351], [-6.293, -10.06, 6.161], [-1.254, 0.009, 6.159], [-3.782, -5.029, 6.199], [-6.296, -5.027, 6.201], [-3.777, -7.546, 6.271], [-6.297, -7.549, 6.272], [-3.777, -2.522, 6.276], [-1.26, -2.524, 6.282], [-7.55, -10.061, 7.008], [-5.034, -10.066, 7.012], [-2.522, -5.027, 7.061], [-5.037, -5.026, 7.065], [-5.037, -7.549, 7.197], [-2.522, -7.549, 7.198], [-5.033, -2.516, 7.205], [-2.522, -2.521, 7.208], [-5.034, -1.167, 7.966], [-2.522, -1.17, 7.989], [-2.517, -8.889, 7.992], [-5.03, -8.894, 8.008], [-5.036, -6.214, 8.031], [-2.52, -6.218, 8.024], [-2.524, -3.857, 8.061], [-5.041, -3.849, 8.076], [-3.788, -0.808, 8.776], [-1.246, -0.814, 8.766], [-3.768, -9.26, 8.807], [-6.298, -9.258, 8.806], [-6.294, -5.867, 8.841], [-3.779, -5.873, 8.845], [-1.264, -4.235, 8.884], [-3.785, -4.233, 8.892], [-3.823, -1.244, 10.082], [-1.192, -1.237, 10.075], [-3.76, -8.907, 10.145], [-6.318, -8.904, 10.15], [-6.304, -6.32, 10.153], [-3.776, -6.33, 10.152], [-1.306, -3.888, 10.256], [-3.736, -3.898, 10.273], [-2.505, -2.368, 11.094], [-5.058, -7.631, 11.152], [-5.048, -0.034, 11.429], [-2.526, -5.408, 11.609], [-5.047, -3.731, 11.921], [-1.792, -0.456, 13.173], [-5.025, -2.13, 13.792], [-6.283, -7.285, 13.641], [-3.715, -7.99, 13.843], [-2.464, -3.016, 13.873], [-4.986, -4.955, 14.054], [-6.319, -9.917, 14.417], [-2.492, -5.661, 15.721], [-1.28, -0.632, 15.883], [-2.558, -8.338, 16.214], [-1.238, -3.357, 16.144], [-5.051, -7.6, 16.507], [-3.801, -2.564, 16.488], [-4.997, -4.985, 17.877], [-6.273, -10.013, 17.943], [-3.752, -9.281, 18.354], [-2.489, -4.264, 18.222], [-2.438, -6.931, 18.56], [-1.216, -1.91, 18.648], [-4.986, -7.592, 20.067], [-3.768, -2.541, 20.051], [-2.416, -0.184, 20.498], [-3.656, -5.303, 20.351], [-7.426, -9.547, 20.781], [-6.229, -4.571, 20.658]]}, "structure_relaxed_in_r2scan": {"lattice_angstrom": [[-5.035, 0.0, 0.0], [-2.518, -10.071, 0.0], [1.432, -0.469, 35.063]], "species": ["Zr", "Ni", "Zr", "Zr", "Zr", "Ni", "Ni", "Ni", "Zr", "Zr", "Zr", "Zr", "O", "O", "O", "O", "O", "O", "O", "O", "C", "C", "C", "C", "C", "C", "C", "C", "C", "C", "C", "C", "C", "C", "C", "C", "C", "C", "C", "C", "C", "C", "C", "C", "C", "C", "C", "C", "C", "C", "C", "C", "C", "C", "C", "C", "C", "C", "C", "C", "C", "C", "C", "C", "C", "C", "C", "C", "C", "C", "C", "C", "C", "C", "C", "C", "C", "C", "C", "C", "C", "C", "C", "C", "C", "C", "C", "C", "C", "C", "C", "C", "C", "C", "C", "C", "C", "C", "C", "C", "C", "C", "C", "C", "C", "C", "C", "C", "C", "C", "C", "C", "C", "C", "C", "C", "C", "C", "C", "C", "C", "C", "C", "C", "C", "C", "C", "C", "C", "C", "C", "C", "C", "C", "C", "C", "C", "C", "C", "C", "C", "C", "C", "C", "C", "C", "C", "C", "C", "C", "C", "C", "C", "C", "C", "C", "C", "C", "C", "C", "C", "C", "C", "C", "C", "C", "C", "C", "C", "C", "C", "C", "O", "O", "O", "O", "O", "O", "O", "O", "Zr", "Zr", "Zr", "Zr", "Ni", "Ni", "Ni", "Ni", "Zr", "Zr", "Zr", "Zr", "Zr", "Zr", "Ni", "Ni", "Zr", "Zr", "Zr", "Zr", "Ni", "Ni", "Zr", "Zr", "Zr", "Zr", "Ni", "Ni", "Zr", "Zr"], "cartesian_positions_angstrom": [[-2.658, -1.706, -12.644], [-6.24, -5.991, -12.482], [-3.763, -6.572, -12.18], [-5.163, -3.631, -12.147], [-6.266, -8.702, -11.968], [-5.169, -0.842, -12.134], [-2.631, -4.223, -11.534], [-1.362, -2.122, -10.4], [-6.328, -6.418, -9.744], [-3.865, -0.992, -9.71], [-3.808, -8.756, -9.526], [-3.743, -3.979, -9.282], [-2.498, -2.502, -8.446], [-4.997, -2.498, -8.417], [-2.495, -7.559, -8.376], [-5.089, -10.044, -8.385], [-5.076, -7.545, -8.378], [-5.131, -5.109, -8.372], [-2.549, -10.048, -8.348], [-2.45, -5.13, -8.335], [-5.451, -2.497, -7.108], [-2.092, -2.491, -7.118], [-5.467, -10.07, -7.063], [-2.085, -7.564, -7.056], [-5.475, -7.565, -7.057], [-5.486, -5.056, -7.044], [-7.145, -10.064, -7.047], [-2.072, -5.05, -7.024], [-2.439, -3.765, -6.257], [-5.115, -3.774, -6.263], [-2.515, -1.254, -6.256], [-5.115, -8.816, -6.238], [-5.039, -1.255, -6.256], [-2.444, -8.81, -6.229], [-5.112, -6.307, -6.232], [-2.438, -6.304, -6.224], [-3.78, -3.776, -5.426], [-3.776, -6.298, -5.418], [-3.779, -8.803, -5.412], [-3.78, -1.33, -5.352], [-1.255, -1.191, -5.347], [-1.258, -3.756, -5.278], [-6.295, -8.822, -5.261], [-6.292, -6.304, -5.253], [-3.776, -5.038, -4.502], [-3.778, -7.55, -4.494], [-3.776, -2.539, -4.467], [-3.778, -10.046, -4.464], [-3.776, -0.027, -4.436], [-1.26, -2.49, -4.439], [-1.258, -5.031, -4.413], [-6.293, -7.56, -4.403], [-5.036, -10.071, -3.561], [-5.036, -7.553, -3.561], [-5.036, -5.036, -3.561], [-2.518, -10.071, -3.561], [-2.518, -7.553, -3.561], [-2.518, -5.036, -3.561], [-2.518, -2.518, -3.561], [-5.036, -2.518, -3.561], [-5.036, -8.812, -2.67], [-5.036, -6.294, -2.67], [-5.036, -3.777, -2.67], [-2.518, -8.812, -2.67], [-2.518, -6.294, -2.67], [-2.518, -3.777, -2.67], [-2.518, -1.259, -2.67], [-5.036, -1.259, -2.67], [-1.259, -1.259, -1.78], [-3.777, -8.812, -1.78], [-3.777, -6.294, -1.78], [-3.777, -1.259, -1.78], [-6.294, -8.812, -1.78], [-6.294, -6.294, -1.78], [-1.259, -3.777, -1.78], [-3.777, -3.777, -1.78], [-3.777, -10.071, -0.89], [-3.777, -7.553, -0.89], [-3.777, -5.036, -0.89], [-3.777, 0.0, -0.89], [-6.294, -7.553, -0.89], [-6.294, -5.036, -0.89], [-1.259, -2.518, -0.89], [-3.777, -2.518, -0.89], [-5.036, -2.518, 0.0], [-2.518, -10.071, 0.0], [-2.518, -7.553, 0.0], [-2.518, -2.518, 0.0], [-5.036, -10.071, 0.0], [-5.036, -7.553, 0.0], [-5.036, -5.036, 0.0], [-2.518, -5.036, 0.0], [-5.036, -1.259, 0.89], [-2.518, -8.812, 0.89], [-2.518, -6.294, 0.89], [-2.518, -1.259, 0.89], [-5.036, -8.812, 0.89], [-5.036, -6.294, 0.89], [-5.036, -3.777, 0.89], [-2.518, -3.777, 0.89], [-3.777, -3.777, 1.78], [-3.777, -1.259, 1.78], [-6.294, -8.812, 1.78], [-1.259, -3.777, 1.78], [-1.259, -1.259, 1.78], [-3.777, -8.812, 1.78], [-3.777, -6.294, 1.78], [-6.294, -6.294, 1.78], [-3.777, -2.518, 2.67], [-6.294, -10.071, 2.67], [-6.294, -7.553, 2.67], [-1.259, -2.518, 2.67], [-3.777, -10.071, 2.67], [-3.777, -7.553, 2.67], [-3.777, -5.036, 2.67], [-1.259, -5.036, 2.67], [-2.518, -5.036, 3.561], [-2.518, -2.518, 3.561], [-5.036, -10.071, 3.561], [-5.036, -5.036, 3.561], [-5.036, -2.518, 3.561], [-2.518, -10.071, 3.561], [-2.518, -7.553, 3.561], [-5.036, -7.553, 3.561], [-5.038, -8.797, 4.449], [-2.519, -8.795, 4.449], [-5.036, -1.274, 4.45], [-2.517, -1.272, 4.45], [-5.037, -3.765, 4.455], [-2.517, -6.306, 4.455], [-5.035, -6.307, 4.454], [-2.52, -3.766, 4.455], [-6.296, -8.795, 5.337], [-3.776, -1.274, 5.337], [-1.259, -1.271, 5.339], [-3.779, -8.794, 5.335], [-3.778, -3.767, 5.347], [-3.777, -6.306, 5.345], [-6.293, -6.303, 5.345], [-1.261, -3.767, 5.347], [-6.293, -10.069, 6.17], [-1.259, 0.004, 6.172], [-3.777, -5.038, 6.196], [-6.292, -5.036, 6.199], [-3.779, -7.548, 6.286], [-6.295, -7.547, 6.284], [-3.78, -2.521, 6.285], [-1.256, -2.521, 6.285], [-7.551, -10.067, 7.017], [-5.037, -10.071, 7.022], [-2.518, -5.033, 7.054], [-5.033, -5.031, 7.062], [-5.039, -7.551, 7.208], [-2.519, -7.546, 7.209], [-5.035, -2.52, 7.216], [-2.518, -2.524, 7.204], [-5.035, -1.17, 8.001], [-2.518, -1.182, 8.008], [-2.52, -8.887, 7.998], [-5.041, -8.889, 8.002], [-5.042, -6.218, 8.047], [-2.522, -6.213, 8.043], [-2.513, -3.858, 8.037], [-5.027, -3.853, 8.054], [-3.777, -0.808, 8.818], [-1.257, -0.8, 8.804], [-3.784, -9.246, 8.804], [-6.298, -9.253, 8.81], [-6.302, -5.849, 8.872], [-3.784, -5.861, 8.866], [-1.252, -4.21, 8.867], [-3.766, -4.225, 8.881], [-3.803, -1.197, 10.145], [-1.22, -1.179, 10.121], [-3.784, -8.853, 10.125], [-6.318, -8.845, 10.124], [-6.325, -6.246, 10.199], [-3.778, -6.283, 10.186], [-1.251, -3.791, 10.169], [-3.743, -3.851, 10.207], [-2.484, -2.484, 11.053], [-5.081, -7.567, 11.164], [-5.068, 0.056, 11.394], [-2.603, -5.518, 11.814], [-4.967, -3.48, 12.432], [-1.243, -0.816, 13.387], [-4.978, -2.462, 14.531], [-6.135, -7.47, 13.537], [-3.502, -8.174, 13.871], [-2.491, -3.127, 13.982], [-5.018, -5.222, 14.273], [-6.105, -10.133, 14.355], [-2.496, -5.86, 15.874], [-1.209, -0.763, 16.113], [-2.441, -8.587, 16.399], [-1.201, -3.554, 16.356], [-4.975, -7.814, 16.539], [-3.679, -2.743, 16.785], [-4.978, -5.228, 18.008], [-6.235, -10.165, 18.202], [-3.731, -9.434, 18.551], [-2.463, -4.487, 18.414], [-2.413, -7.151, 18.732], [-1.133, -2.08, 18.882], [-4.934, -7.796, 20.316], [-3.706, -2.748, 20.205], [-2.363, -0.388, 20.706], [-3.634, -5.512, 20.512], [-7.371, -9.716, 21.065], [-6.208, -4.79, 20.82]]}}], "notes_on_the_results": {"notes": ["the relaxation of cell 1 stopped before it had settled, so those values aren't a fully relaxed interface's"]}, "run_times": ["structure search with the learned potential PET-MAD, 2 runs (188 to 210 atoms): 1,150 to 2,240 s each on 16 vCPUs (AMD EPYC).", "r²SCAN relaxation in our DFT code (210 atoms): 1,371 s on 16 vCPUs (Intel Xeon).", "r²SCAN single point in our DFT code (210 atoms): 2,310 s on 16 vCPUs (Intel Xeon)."]}